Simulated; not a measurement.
{"formula": "GeSi3O8", "space_group": "P3_221", "property": "thermal expansion", "method": {"name": "the quasi-harmonic approximation to first order (Grüneisen's relation), by finite displacements in r²SCAN", "program": "The DFT code for the forces and stresses, with our own scripts for the phonons and their sums", "known_error": "In our test of r²SCAN on 31 insulators without moments, mostly simple and all bonded in three dimensions, which left out unsettled results, the mean coefficient near 300 K was typically 9% from the measured one, and nine in ten were within 20%."}, "notes": ["The remaining notes are on the crystal's structure and ground state.", "The gap in r²SCAN is typically 20 to 30% too narrow, by our tests."], "structure": {"cell": {"a": 9.877, "c": 5.465}, "sites": [["Ge", "3a", 0.2359, 0, "2/3"], ["Si", "3a", 0.7296, 0, "2/3"], ["Si", "6c", 0.232, 0.5026, 0.6811], ["O", "6c", 0.0582, 0.8527, 0.5585], ["O", "6c", 0.0658, 0.3701, 0.5717], ["O", "6c", 0.1408, 0.7072, 0.2306], ["O", "6c", 0.2095, 0.6407, 0.7957]], "relaxed_in": "r²SCAN", "starting_structure": "an ordered model of a disordered alloy, made by putting other elements into a structure from the Materials Project or the Crystallography Open Database and relaxing it with the learned potential PET-OMat"}, "values": {"mean_linear_expansion_at_300_K_1e-6_per_K": null}, "ground_state": {"method": "r²SCAN", "program": "dft", "energy_above_hull_meV_per_atom": 22, "magnetic_order": "none"}, "notes_on_the_results": {"notes": ["The expansion isn't settled, since its modes vary so much over the zone that these wavevectors don't stand for them, to judge by the learned potentials PET-OMAD and PET-MAD, on structures that the potentials relaxed and DFT didn't. The numbers that follow may be far off, and aren't counted as results. The phonons are frozen waves at 2 special wavevectors, in supercells of up to 72 atoms, with the crystal pulled and pushed by up to 0.8%. As a check, a set that samples the zone more coarsely (one special wavevector, in a supercell of 144 atoms) gives a mean coefficient of 8.3 × 10⁻⁶/K and a mean Grüneisen parameter of 0.51. Along an axis the two sets' coefficients differ by up to 1.7 × 10⁻⁶/K. Both sets were chosen from the lattice alone, since none of the learned potentials could guide the choice.", "At 300 K the mean linear coefficient is 8.1 × 10⁻⁶/K: 10.5 across c and 3.3 along c. The mean coefficient is 3.8 at 100 K, 6.5 at 200 K, 9.0 at 400 K, 9.5 at 500 K, 10.1 at 700 K, 10.4 at 1000 K and 10.6 at 1300 K, and averages 9.8 from 300 to 1000 K. The modes and the stiffness are kept as at 0 K, so above 300 K a real crystal's coefficient usually rises further than these do.", "At 300 K the coefficient is the mean Grüneisen parameter, 0.49, times the heat capacity, 1.98 J/(K cm³), over three times the bulk modulus, 40.2 GPa by Reuss's bound, all at the volume that zero-point motion gives at 0 K. The first two multiply to the thermal pressure coefficient, by which the pressure rises at fixed volume: 0.98 MPa/K. The full quasi-harmonic approximation, which lets the crystal soften as it swells and here, as a simplification, takes each frequency as a straight line in the strain, gives 8.3 × 10⁻⁶/K, and in insulators tends to overshoot.", "The lowest third of the modes, at 174 cm⁻¹ on average and with 66% of their kinetic energy on O, have a Grüneisen parameter of 0.59, and add 4.9 × 10⁻⁶/K to the mean coefficient. For the middle third (449 cm⁻¹, 71% on O) those are 0.43 and 2.6, and for the highest (970 cm⁻¹, 62% on O) 0.27 and 0.6. In the coarser set of wavevectors the parameters differ from these by up to 0.02, and the frequencies by up to 1%. Modes with a negative Grüneisen parameter cancel under 1% of what the rest adds. In the coarser set that share is 2%.", "If the cell were held, the thermal pressure would grow by 1.05 across c and 0.74 along c, in MPa/K. The compliances that turn that into strain, at the volume of 0 K, are S₁₁ + S₁₂ = 11.4, S₁₃ = −1.98 and S₃₃ = 9.99 per TPa.", "Zero-point motion changes the static crystal's volume by +0.85%, and warming to 300 K by a further +0.43%, which makes 12.99 Å³ per atom. That takes the bulk modulus from the static crystal's 41.3 GPa to 39.7. The heat capacity at 300 K is 15.4 J/(K·mol of atoms) at constant volume, and 15.5 at constant pressure.", "The calculated modes' frequencies follow, in cm⁻¹ at the volume of 0 K, with each one's Grüneisen parameter under an even pressure in brackets. At M, which stands for 50.0% of the zone: 52 (0.61), 53 (0.47), 76 (0.14), 76 (0.02), 82 (0.31), 85 (0.42), 87 (0.11), 89 (0.24), 108 (0.49), 118 (0.65), 124 (0.21), 127 (0.21), 130 (0.52), 132 (1.26), 144 (0.08), 149 (0.27), 154 (0.47), 157 (0.38), 166 (0.13), 176 (0.07), 200 (−0.23), 204 (0.72), 206 (0.70), 209 (0.33), 215 (0.60), 223 (0.32), 233 (0.45), 244 (0.04), 247 (0.78), 259 (0.26), 260 (0.53), 268 (0.77), 275 (0.72), 282 (0.37), 288 (0.04), 290 (0.36), 301 (0.27), 309 (0.20), 311 (0.57), 325 (0.03), 336 (0.25), 347 (0.24), 357 (0.60), 371 (0.60), 375 (0.63), 388 (0.18), 391 (0.10), 394 (0.17), 397 (0.16), 401 (0.31), 407 (0.39), 410 (0.15), 416 (0.27), 421 (0.42), 430 (0.18), 438 (0.48), 439 (0.43), 452 (0.37), 468 (0.43), 469 (0.38), 477 (0.90), 485 (0.94), 500 (0.88), 530 (0.78), 556 (0.71), 572 (0.64), 583 (0.60), 601 (0.63), 615 (0.62), 643 (0.59), 645 (0.59), 660 (0.59), 684 (0.54), 684 (0.50), 726 (0.47), 727 (0.45), 730 (0.43), 732 (0.42), 747 (0.41), 764 (0.40), 787 (0.44), 798 (0.42), 802 (0.41), 804 (0.43), 989 (0.06), 994 (0.12), 2 × 997 (0.13), 1003 (0.07), 1006 (0.12), 1008 (0.12), 1029 (0.14), 1037 (0.11), 1060 (0.11), 1075 (0.15), 1076 (0.15), 1103 (−0.04), 1106 (−0.03), 1107 (−0.02), 1114 (0.00), 1120 (−0.02), 1128 (−0.03), 1139 (−0.03), 1144 (0.00), 1149 (−0.03), 1174 (0.00), 1174 (−0.01), 1194 (0.03). At L, which stands for 50.0% of the zone: 68 (2.65), 71 (2.21), 80 (2.05), 80 (1.70), 87 (0.80), 96 (1.38), 98 (0.70), 99 (1.80), 101 (0.68), 104 (1.87), 131 (0.72), 137 (0.33), 152 (0.35), 152 (0.47), 161 (0.72), 163 (0.41), 169 (0.26), 171 (0.68), 180 (0.59), 183 (0.54), 194 (0.11), 199 (0.78), 211 (0.65), 214 (0.23), 215 (0.84), 229 (0.41), 232 (0.61), 238 (0.33), 246 (0.73), 250 (0.48), 256 (0.53), 264 (0.34), 270 (0.48), 271 (0.37), 284 (0.16), 292 (0.09), 295 (0.83), 310 (0.47), 310 (0.22), 329 (0.27), 344 (0.40), 346 (0.32), 356 (0.60), 366 (0.16), 372 (0.43), 388 (0.45), 392 (0.35), 396 (0.33), 396 (0.34), 399 (0.33), 409 (0.09), 416 (0.18), 420 (0.20), 421 (0.26), 423 (0.29), 424 (0.25), 429 (0.46), 434 (0.50), 444 (0.50), 448 (0.48), 489 (0.76), 494 (0.74), 505 (0.65), 533 (0.56), 542 (0.59), 552 (0.51), 565 (0.63), 574 (0.63), 602 (0.66), 644 (0.59), 657 (0.63), 678 (0.66), 684 (0.37), 698 (0.48), 701 (0.46), 701 (0.47), 735 (0.44), 736 (0.45), 773 (0.49), 793 (0.47), 799 (0.44), 807 (0.45), 810 (0.46), 817 (0.45), 991 (0.13), 992 (0.09), 993 (0.11), 1000 (0.11), 1003 (0.13), 1006 (0.15), 1014 (0.09), 1022 (0.09), 1029 (0.09), 1061 (0.11), 1063 (0.11), 1065 (0.12), 1080 (−0.06), 1099 (−0.05), 1108 (−0.02), 1115 (0.02), 1121 (0.00), 1128 (0.00), 1144 (−0.02), 1153 (−0.02), 1158 (0.02), 1162 (0.00), 1170 (0.01), 1172 (0.02).", "In DFT the crystal has no imaginary mode at the wavevectors that were calculated for these numbers, at the volume that it has at rest. It is stable throughout the zone in the learned potentials PET-OMAD, PET-MAD and PET-OMat, on structures that the potentials relaxed and DFT didn't. Left out are defects, melting and other changes of phase, and any anharmonicity beyond the modes' shift with strain.", "A separate calculation of its harmonic spectrum, by frozen waves, found no imaginary mode at its own wavevectors."]}, "run_times": {"this_property": ["The learned potential PET-OMAD, relaxation, and quasi-harmonic phonons in supercells (36-atom unit cell): 3.3 min on 16 vCPUs (AMD EPYC).", "The learned potential PET-MAD, relaxation, and quasi-harmonic phonons in supercells (36-atom unit cell): 3.7 min on 16 vCPUs (AMD EPYC).", "The learned potential PET-OMat, relaxation, and quasi-harmonic phonons in supercells (36-atom unit cell): 2.2 min on 16 vCPUs (Intel Xeon).", "r²SCAN single point, 560 runs: from 10 s (36 atoms, 72 k-points) to 79 s (144 atoms, 9 k-points, 526 eV cutoff) on 16 vCPUs, summing to 3.9 h.", "Together these used 65 vCPU-hours."]}}